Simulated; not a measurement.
{"formula": "Na3CuF6", "space_group": "P2_1/c", "property": "relaxed structure and formation energy", "method": {"name": "r²SCAN", "program": "dft", "known_error": "On oxides and halides in our tests, it missed measured formation enthalpies by 0.07 eV per atom and volumes by 1% on average. Its competing phases and elements may have used any of our builds. Put on one zero, their energies agreed within 0.13 meV per atom in nine of ten, but about one magnetic run in fifty ended in another state."}, "notes": ["The hull is built from a list of measured and predicted phases of these elements, in the same method. Most of those were relaxed by a learned potential and then loosely by DFT, which in a few left the potential's cell as it was.", "In our tests the cohesive energies of 22 transition metals missed by 0.4 eV per atom on average, and a compound carries its elements' errors in proportion.", "A label such as Na1 counts that element's sites, in the structure's order.", "The formation energy is relative to bcc Na, fcc Cu and F₂ molecules.", "Our list of phases has no other structure of this formula, so none was compared.", "r²SCAN can choose the wrong magnetic order, or give one to a crystal that really has none."], "caution": "Some of these results are doubtful; see the notes after them.", "values": {"formation_energy_eV_per_atom": -2.532, "energy_above_hull_meV_per_atom": 0, "cohesive_energy_eV_per_atom": 3.77, "band_gap_eV": 2.22, "gap_is_direct": false, "least_direct_gap_eV": 2.73, "density_g_per_cm3": 3.43, "volume_Å3_per_atom": 11.94, "magnetic_order": "ferromagnetic", "kind_of_order_is_decided_in_this_method": false, "net_moment_μB_per_formula_unit": 2.0, "dimensions_of_bonding": 3, "is_polar": false, "nearest_neighbours_Å": {"Cu–F": 1.88, "Na–F": 2.21}, "neighbours": {"Na1": "6 F (2 at 2.21, 2 at 2.25 and 2 at 2.26 Å) [NaF₆ octahedron, angles 85 to 95°]", "Na2": "8 F at 2.27 to 2.89 Å [1 more F at 3.30 Å]", "Cu": "6 F (2 at 1.88, 2 at 1.89 and 2 at 1.90 Å) [CuF₆ octahedron]", "F1": "1 Cu at 1.88 Å and 4 Na (2 at 2.21 to 2.30 and 2 at 2.57 to 2.72 Å)", "F2": "1 Cu at 1.90 Å and 4 Na (3 at 2.26 to 2.48 and 1 at 2.89 Å)", "F3": "1 Cu at 1.89 Å and 3 Na (1 at 2.25, 1 at 2.27 and 1 at 2.31 Å)"}, "shortest_distances_of_other_pairs_Å": {"Na–Na": 3.13, "Na–Cu": 3.17}, "lowest_mixture_of_other_formulas": [{"formula": "Na5CuF8", "space_group": "Cmmm", "share_of_atoms": 0.7, "formation_energy_eV_per_atom": -2.621, "structure_is_by_analogy": true}, {"formula": "NaCuF4", "space_group": "Cmc2_1", "share_of_atoms": 0.3, "formation_energy_eV_per_atom": -2.153, "structure_is_from": "our own calculations"}], "energy_above_that_mixture_meV_per_atom": -52}, "structure": {"cell": {"a": 5.402, "b": 5.675, "c": 9.448, "beta": 124.46}, "sites": [["Na", "2a", 0, 0, 0], ["Na", "4e", 0.2251, 0.0639, 0.7453], ["Cu", "2d", 0.5, 0, 0.5], ["F", "4e", 0.1631, 0.1779, 0.4471], ["F", "4e", 0.2611, 0.7234, 0.4288], ["F", "4e", 0.3925, 0.0534, 0.2741]], "relaxed_in": "r²SCAN", "before_relaxation": {"source": "a calculated one from the Materials Project", "space_group": "P2_1/c", "cell": {"a": 5.388, "b": 5.654, "c": 9.413, "beta": 124.49}, "sites": [["Na", "2a", 0, 0, 0], ["Na", "4e", 0.2265, 0.0627, 0.7459], ["Cu", "2d", 0.5, 0, 0.5], ["F", "4e", 0.1614, 0.1774, 0.4476], ["F", "4e", 0.2613, 0.7214, 0.4291], ["F", "4e", 0.391, 0.054, 0.2729]]}}, "notes_on_the_results": {"notes": ["DFT reaches this structure both by itself and after a learned potential has taken the relaxation's first steps. No distortion of lower symmetry was looked for, except any that an order of spins or orbitals brings, so the crystal may be unstable against one.", "The lowest orders that were compared lie within 1 meV per magnetic atom of each other, so in this method the crystal would order only below about 10 K, if at all, unless other pairs of spins couple more strongly.", "Through its 6 F, Na1 shares faces with 2 Na, edges with 4 Na, and corners with 2 Na (Na–F–Na 112°) and 6 Cu. Through its 8 F, Na2 shares faces with 1 Na and 1 Cu, edges with 6 Na and 2 Cu, and corners with 7 Na and 1 Cu. Through its 6 F, Cu shares faces with 2 Na, edges with 4 Na, and corners with 8 Na.", "The magnetic order is undecided, since the lowest states are too close to rank with confidence.", "The gap depends on the order: in r²SCAN and on the same k-points, another state, with opposed spins and no net moment, has a gap that is 0.07 eV wider.", "The band gap runs from the top of the valence bands at Γ in the majority spin to the bottom of the conduction bands at the zone-boundary point k = (0.5, 0.5, −0.5) in the other. The least direct gap within one spin lies at Γ. Here k is in the reciprocal axes of the conventional cell.", "Without a U, the gap in r²SCAN of a compound with moments on an open d shell can be several times too narrow."]}, "run_times": {"relaxation_and_ground_state": ["The learned potential PET-MAD, first guess at the structure, which DFT may not use (20 atoms): 15 s on 4 vCPUs (AMD EPYC).", "r²SCAN single point, 17 runs: from 6 s (20 atoms, 24 k-points, spin-polarised, light settings) to 4.8 min (40 atoms, 96 k-points, spin-polarised) on 4 vCPUs, summing to 11 min.", "r²SCAN single point (40 atoms, 96 k-points, spin-polarised): 33 s on 16 vCPUs (AMD EPYC).", "r²SCAN relaxation, 2 runs (20 atoms, spin-polarised): 27 s (24 k-points, 4 steps) and 51 s (90 k-points, 6 steps) on 4 vCPUs (Intel Xeon).", "r²SCAN single point with band energies, 2 runs (20 atoms, 192 k-points, spin-polarised): 13 s (bands at 98 k-points) and 24 s (bands at 44 k-points) on 16 vCPUs.", "Together these used 71 vCPU-minutes."]}}